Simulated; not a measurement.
{"formula": "La3Zn4In2", "space_group": "C2/m", "property": "relaxed structure and formation energy", "method": {"name": "r²SCAN", "program": "dft", "known_error": "On alloys and other crystals with few anions or none in our tests, it missed measured formation enthalpies by 0.05 eV per atom and volumes by 1.5% on average. Its competing phases and elements may have used any of our builds. Put on one zero, their energies agreed within 0.13 meV per atom in nine of ten, but about one magnetic run in fifty ended in another state."}, "notes": ["A learned potential took the relaxation's first steps, and DFT finished it. No distortion of lower symmetry was looked for, except any that an order of spins or orbitals brings, so the crystal may be unstable against one.", "The hull is built from a list of measured and predicted phases of these elements, in the same method. Most of those were relaxed by a learned potential and then loosely by DFT, which in a few left the potential's cell as it was.", "The states at the Fermi level are averaged over about 0.1 eV.", "A label such as La1 counts that element's sites, in the structure's order.", "The formation energy is relative to double hcp La, hcp Zn and tetragonal In.", "Our list of phases has no other structure of this formula, so none was compared."], "caution": "Some of these results are doubtful; see the notes after them.", "values": {"formation_energy_eV_per_atom": -0.497, "energy_above_hull_meV_per_atom": 37, "cohesive_energy_eV_per_atom": 2.99, "band_gap_eV": 0.0, "states_at_fermi_level_per_eV_per_atom": 0.54, "unenhanced_sommerfeld_coefficient_mJ_per_K2_per_mol_of_atoms": 1.28, "density_g_per_cm3": 6.71, "volume_Å3_per_atom": 24.96, "magnetic_order": "ferromagnetic", "kind_of_order_is_decided_in_this_method": false, "net_moment_μB_per_formula_unit": 1.2, "dimensions_of_bonding": 3, "is_polar": false, "nearest_neighbours_Å": {"Zn–Zn": 2.62, "Zn–In": 2.77, "La–Zn": 3.17}, "neighbours": {"La1": "8 Zn (6 at 3.33 and 2 at 3.56 Å), 4 In at 3.42 Å and 2 La at 3.91 Å", "La2": "8 Zn at 3.17 to 3.41 Å, 4 In (2 at 3.31, 1 at 3.34 and 1 at 3.39 Å) and 2 La at 3.88 and 3.91 Å", "Zn1": "1 Zn at 2.62 Å, 3 In (2 at 2.77 and 1 at 3.51 Å) and 6 La at 3.23 to 3.56 Å", "Zn2": "2 Zn at 2.66 Å, 1 In at 2.77 Å and 6 La (1 at 3.17, 3 at 3.33 and 2 at 3.37 Å)", "In": "4 Zn (3 at 2.77 and 1 at 3.51 Å) and 6 La at 3.31 to 3.42 Å"}, "lowest_mixture_of_other_formulas": [{"formula": "LaZnIn", "space_group": "P6_3mc", "share_of_atoms": 0.667, "formation_energy_eV_per_atom": -0.6, "structure_is_from": "our own calculations"}, {"formula": "LaZn2", "space_group": "Imma", "share_of_atoms": 0.333, "formation_energy_eV_per_atom": -0.4, "structure_is_from": "the Materials Project"}], "energy_above_that_mixture_meV_per_atom": 37}, "structure": {"cell": {"a": 11.266, "b": 4.71, "c": 9.055, "beta": 110.76}, "sites": [["La", "2a", 0, 0, 0], ["La", "4i", 0.3396, 0, 0.3244], ["Zn", "4i", 0.0736, 0, 0.4157], ["Zn", "4i", 0.2805, 0, 0.9552], ["In", "4i", 0.3758, 0, 0.7119]], "relaxed_in": "r²SCAN", "before_relaxation": {"source": "a calculated one from the Alexandria database", "space_group": "C2/m", "cell": {"a": 11.2, "b": 4.773, "c": 9.143, "beta": 112.65}, "sites": [["La", "2a", 0, 0, 0], ["La", "4i", 0.3362, 0, 0.3263], ["Zn", "4i", 0.0737, 0, 0.4159], ["Zn", "4i", 0.2867, 0, 0.9617], ["In", "4i", 0.3821, 0, 0.7166]]}}, "notes_on_the_results": {"notes": ["The magnetic order is undecided, since the lowest states are too close to rank with confidence. DFT often gives a metal weak moments that the real one lacks, so this one's may not be real."]}, "run_times": {"relaxation_and_ground_state": ["The learned potential PET-MAD, first guess at the structure, which DFT may not use (9 atoms): 11 s on 4 vCPUs (AMD EPYC).", "r²SCAN single point, 2 runs (9 atoms): 14 s (180 k-points, light settings) and 17 s (50 k-points, spin-polarised) on 4 vCPUs (AMD EPYC).", "r²SCAN single point, 14 runs: from 10 s (9 atoms, 180 k-points, spin-polarised, light settings) to 99 s (36 atoms, 144 k-points, spin-polarised) on 16 vCPUs (AMD EPYC), summing to 7.3 min.", "r²SCAN relaxation, 2 runs (9 atoms, 192 k-points, 5 steps): 14 s and 32 s (spin-polarised) on 16 vCPUs (AMD EPYC).", "r²SCAN single point with band energies (9 atoms, 576 k-points, bands at 264 k-points, spin-polarised): 45 s on 16 vCPUs (AMD EPYC).", "Together these used 2.4 vCPU-hours."]}}